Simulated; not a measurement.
{"series": "CHCCC*, on the clean faces of conductors", "what_changes": "the face", "about": "These values are gathered from the members' own records, and the series may have further members that aren't given here. A pair of members is compared in the methods that have both. The methods disagree on it if two put it in opposite orders, each by more than any stated margin, and it's otherwise too close to tell if one is within that margin. Signs are counted likewise. A percentage is null where the mean size is within the margin. Agreement between methods doesn't show that they're right.", "quantities": [{"quantity": "the energy of 4 CH4(g) → CHCCC* + 7.5 H2(g), in eV", "methods_and_checks": ["Plane-wave PAW DFT. rev-vdW-DF2 made the structures and vibrations, from starts that learned potentials proposed, and r²SCAN+rVV10, optB88-vdW and RPBE are single points on those structures. optB88-vdW is close kin to rev-vdW-DF2, so their agreement shows little, and RPBE has no dispersion, so it binds large fragments too weakly. A star marks what is adsorbed. Each fragment is alone in its cell on a clean face, where a film that grows is crowded and rough. Energies are electronic, with no zero-point energy unless they say so. Against 9 binding energies of H, O and small molecules on Ru, Rh and Ir, derived from measurements, the mean absolute error was 0.33 eV (29% of the mean size) in rev-vdW-DF2, 0.49 (43%) in r²SCAN+rVV10, 0.33 (29%) in optB88-vdW and 0.29 (25%) in RPBE. In rev-vdW-DF2, all of them were too strong. RPBE's error is mostly that of NH₃ and two alkanes, which it binds too weakly or not at all. In rev-vdW-DF2, 7 differences between them of over 0.2 eV (0.61 on average) were 25% off, and 100% had the right sign. So rev-vdW-DF2 missed our pass mark (0.2 eV and 25%, with differences under 50% off and 85% right in sign). Trends between faces are barely tested. No measured case had a halogen, a precursor or a large ligand, or was on Mo or a compound."], "members": [{"member": "Al₃Ta(110)", "rev-vdW-DF2": 6.71, "r²SCAN+rVV10": 7.45, "optB88-vdW": 6.57, "RPBE": 7.88}, {"member": "Mo(110)", "rev-vdW-DF2": 3.58, "r²SCAN+rVV10": 3.97, "optB88-vdW": 3.73, "RPBE": 4.89}, {"member": "Mo(321)", "rev-vdW-DF2": 3.55, "r²SCAN+rVV10": 4.04, "optB88-vdW": 3.81, "RPBE": 5.04}, {"member": "Ru(0001)", "rev-vdW-DF2": 4.98, "r²SCAN+rVV10": 5.44, "optB88-vdW": 5.15, "RPBE": 6.36}, {"member": "Ru(10-15)", "rev-vdW-DF2": 4.49, "r²SCAN+rVV10": 4.98, "optB88-vdW": 4.72, "RPBE": 5.93}, {"member": "RuAl(110)", "rev-vdW-DF2": 5.51, "r²SCAN+rVV10": 5.91, "optB88-vdW": 5.66, "RPBE": 6.83}, {"member": "ScSi(010)", "rev-vdW-DF2": 6.27, "r²SCAN+rVV10": 6.97, "optB88-vdW": 6.08, "RPBE": 7.25}, {"member": "θ-CuAl₂(001)", "rev-vdW-DF2": 6.11, "r²SCAN+rVV10": 6.68, "optB88-vdW": 5.94, "RPBE": 7.06}], "agreement": {"margin": 0.05, "all methods but RPBE": {"on_each_member's_sign": {"agree": 8, "disagree": 0}, "on_each_pair's_order": {"agree": 27, "disagree": 0, "too_close_to_tell": 1}}, "all methods": {"on_each_member's_sign": {"agree": 8, "disagree": 0}, "on_each_pair's_order": {"agree": 27, "disagree": 0, "too_close_to_tell": 1}}, "r²SCAN+rVV10 against rev-vdW-DF2": {"on_each_member's_sign": {"agree": 8, "disagree": 0}, "on_each_pair's_order": {"agree": 27, "disagree": 0, "too_close_to_tell": 1}, "mean_difference": 0.53, "mean_absolute_difference_as_percent_of_the_mean_size": 10.3, "mean_absolute_difference_in_changes_between_members_as_percent_of_their_mean_size": 10.4}, "optB88-vdW against rev-vdW-DF2": {"on_each_member's_sign": {"agree": 8, "disagree": 0}, "on_each_pair's_order": {"agree": 27, "disagree": 0, "too_close_to_tell": 1}, "mean_difference": 0.0575, "mean_absolute_difference_as_percent_of_the_mean_size": 3.5, "mean_absolute_difference_in_changes_between_members_as_percent_of_their_mean_size": 14.8}, "RPBE against rev-vdW-DF2": {"on_each_member's_sign": {"agree": 8, "disagree": 0}, "on_each_pair's_order": {"agree": 27, "disagree": 0, "too_close_to_tell": 1}, "mean_difference": 1.25, "mean_absolute_difference_as_percent_of_the_mean_size": 24.4, "mean_absolute_difference_in_changes_between_members_as_percent_of_their_mean_size": 16.4}}}]}